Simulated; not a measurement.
{"formula": "Mg3ZrPt4", "space_group": "Pmma", "property": "orbital make-up of the electronic states", "method": {"name": "r²SCAN, with Löwdin's projections of the states", "program": "our DFT code", "known_error": "In our tests on 61 crystals, our DFT code and VASP agreed within 0.05 eV on a centre and 1 point on a share nine times in ten, but another choice of orbitals often changes a share by 10 to 60% of itself, and typically moves a centre by 0.1 eV, or by 0.3 for an early metal's d and 0.7 for a metal's p."}, "notes": ["Our DFT code projects the states on free atoms' orbitals, made orthogonal by Löwdin's method, and our own script averages over energy, so counts and shares are approximate.", "A shell's centre is the mean energy of the middle 80% of its filled states, over all its element's atoms, and its marks are the means around their 10% and 90% points. Its count includes its share of the bonds, so a formally empty shell has one too.", "Energies are from the Fermi level, and states are counted down to −12 eV, or −17 for Zr 4d. A shell may have gaps between its marks, so its centre is a mean and needn't be a level. Weight in a distant band can pull a mark far out, and the centre too.", "Densities of states are of both spins, and are converged to about 5%, except beside narrow peaks and in dips. Those at the Fermi level are averaged over about 0.1 eV, so beside a steep edge they take in its tail.", "These states are calculated without spin–orbit coupling, which would split Pt 5d."], "caution": "Some of these results are doubtful; see the notes after them.", "structure": {"cell": {"a": 9.324, "b": 5.941, "c": 4.734}, "sites": [["Mg", "2a", 0, 0, 0], ["Mg", "2e", 0.25, 0, 0.4288], ["Mg", "2f", 0.25, 0.5, 0.4476], ["Zr", "2b", 0, 0.5, 0], ["Pt", "4h", 0, 0.2447, 0.5], ["Pt", "4k", 0.25, 0.2436, 0.9251]], "relaxed_in": "r²SCAN", "starting_structure": "a calculated one from the Alexandria database"}, "values": {"filled_shells": {"Zr 4d": {"electrons_per_atom": 3.1, "centre_eV": -3.4, "lower_mark_eV": -5.6, "upper_mark_eV": -0.6}, "Pt 5d": {"electrons_per_atom": 9.2, "centre_eV": -3.64, "lower_mark_eV": -5.2, "upper_mark_eV": -2.1}}, "states_at_the_fermi_level_per_eV_per_atom": 0.26, "mean_states_per_eV_per_atom_in_ranges_from_the_fermi_level": {"−1.5 to 0 eV": 0.34, "−0.3 to 0 eV": 0.26, "0 to 0.3 eV": 0.29, "0 to 1.5 eV": 0.42}, "shares_at_the_fermi_level_percent": {"Zr 4d": 28, "Pt 5d": 25, "the rest": 46}, "states_at_the_fermi_level_per_eV_per_atom_of_its_element": {"Zr 4d": 0.59, "Pt 5d": 0.13}}, "ground_state": {"method": "r²SCAN", "program": "our DFT code", "energy_above_hull_meV_per_atom": 7, "magnetic_order": "none"}, "notes_on_the_results": {"notes": ["Within 1.5 eV of the Fermi level the density of states, per eV and atom and averaged over about 0.1 eV, is highest (0.60) at +0.85 eV. Within 1.5 eV of the Fermi level it is lowest (0.25) at −0.05 eV.", "The rest of the states lies in shells that aren't named, such as most elements' outer s, or in no orbital, as between the atoms. At the Fermi level it is so large that the named shells are a poor description. Most metals' empty p shells aren't projected on, so their neighbours' counts and shares take in part of that weight."]}, "run_times": {"this_property": ["Our DFT code, r²SCAN single point with density of states (16 atoms, 192 k-points, 1,078-point k-mesh for the density of states): 38 s on 16 vCPUs (AMD EPYC)."]}}